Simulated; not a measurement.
{"formula": "CuScO2", "space_group": "R-3m", "property": "electronic permittivity and Born charges", "method": {"name": "HSE06 perturbation theory, with the ions held, on the structure from r²SCAN", "program": "dft", "known_error": "In our tests of HSE06 on 19 crystals without moments, the electronic permittivity was typically 2% from the measured one, and at worst 35% too low."}, "notes": ["The indices and the reflectance, at normal incidence, hold well below the gap and above the vibrations, and the polarisability is by Clausius and Mossotti's relation. A single permittivity is a mean over directions, and the single index and the reflectance follow from the mean electronic permittivity. The principal indices are listed lowest first, and the birefringence is their spread.", "Tensors have x along a and y in the plane of a and b, and a Born tensor is that of the atom at its site's listed position, with a row for each direction of the field.", "The structure's stability wasn't tested in HSE06.", "The remaining notes are on the crystal's structure and ground state.", "r²SCAN binds monovalent Cu in oxides too weakly against divalent Cu and the metal, by about 0.1 eV for each Cu atom in our test against measurement. So it makes Cu₂O unstable against CuO and Cu, though the real one is stable.", "r²SCAN puts Cu's and Ag's filled d levels too high, so such a compound's gap is typically 0.8 to 1.5 eV too narrow, and can close."], "values": {"electronic_permittivity": 4.65, "refractive_index": 2.16, "principal_refractive_indices": [2.039, 2.214, 2.214], "birefringence": 0.176, "reflectance_below_the_gap": 0.134, "electronic_polarisability_Å3_per_formula_unit": 6.66, "electronic_permittivity_tensor": [[4.9, 0, 0], [0, 4.9, 0], [0, 0, 4.16]], "born_charges_e": [{"site": "Cu", "mean": 0.69, "tensor": [[0.35, 0, 0], [0, 0.35, 0], [0, 0, 1.35]]}, {"site": "Sc", "mean": 3.82, "tensor": [[4.19, 0, 0], [0, 4.19, 0], [0, 0, 3.08]]}, {"site": "O", "mean": -2.25, "tensor": [[-2.27, 0, 0], [0, -2.27, 0], [0, 0, -2.22]]}]}, "structure": {"cell": {"a": 3.216, "c": 17.031}, "sites": [["Cu", "3a", 0, 0, 0], ["Sc", "3b", 0, 0, 0.5], ["O", "6c", 0, 0, 0.107]], "relaxed_in": "r²SCAN", "starting_structure": "a measured one from the Crystallography Open Database"}, "ground_state": {"method": "r²SCAN", "program": "dft", "energy_above_hull_meV_per_atom": 12, "magnetic_order": "none"}, "run_times": {"this_property": ["HSE06 single point (4 atoms, 100 k-points): 17 s on 16 vCPUs (Intel Xeon).", "HSE06 DFPT permittivity and Born charges with their ground state (4 atoms, 100 k-points, 240-point k-mesh for the field's response in a reduced basis, 4×4×4 k-mesh for the exact exchange in that response): 8.8 min on 16 vCPUs (AMD EPYC).", "Together these used 2.4 vCPU-hours."]}}